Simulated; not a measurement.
{"material": "La₂Sn₅ on In₂AsP(001)", "family": "metallic compounds on III–V and II–VI semiconductors", "design": {"semiconductor": "In2AsP", "face": "(001)", "contact": "La2Sn5"}, "name": "La₂Sn₅ on In₂AsP(001)", "semiconductor": "In2AsP", "semiconductor_face": "(001)", "contact": "La2Sn5", "contact_structure": "relaxed from COD 1563209", "contact_space_group": "Cmmm", "spin": "none, so any magnetic order is left out", "terminating_element": null, "segregated_element": null, "method": "Periodic cells of alternating semiconductor and contact, each with two interfaces and its own orientation of the contact, which takes the strain. The learned potential PET-MAD chose each cell's endings and arrangement. Our DFT code then relaxed all but the semiconductor's middle in r²SCAN (PAW, 480 eV). A barrier joins r²SCAN's Fermi level to the bulk's HSE06 band edges through the electrostatic potential in that middle, with spin–orbit coupling in the valence edge. It and the interface energy are means of the cell's two interfaces. The interface energy is against the bulk semiconductor and the strained contact, whose strain energy is the learned potential's, at the chemical potentials given, which are in the middle of any range that is left free, and against the pure element for any added atoms. That with no reservoir has each cell at the potentials that favour it least, of those that the two crystals allow with the difference between the two mixed elements held as given. A relaxation has settled once its forces are under 0.12 eV/Å and the next step promises under 0.03 eV, or once they are under 0.35 eV/Å and two steps have gained under 0.03 eV.", "check_against_measurements": {"summary": "This method failed its comparison with measurements on such contacts. Against 47 published barriers of cleanly laid contacts on III–V crystals, nearly all pure metals and two on an antimony-covered face, it was 0.30 eV off (root mean square), and 0.19 eV too low on average. The difference between two contacts on one crystal was 0.22 eV off, which is worse than the 0.17 eV of predicting none, though the difference between two semiconductors under one metal did beat that. These compounds, the ordered alloys and interface energies are unchecked. So these values are this method's, and aren't known to be a real contact's.", "properties": {}}, "notes": ["arsenic's chemical potential is against its layers as r²SCAN relaxed them, which lie much further apart than in grey arsenic", "every interface is clean and at 0 K; the search lets the outer 3 to 4 Å of each crystal mix, which for a reactive metal can take up most or all of the contact, as that may be only 11 Å thick", "the search is short and can miss the lowest arrangement, and the barriers have no image lowering or band bending", "the k-mesh is shifted to leave out the zone's centre, so states at a band's very edge aren't sampled; a negative barrier means that the Fermi level lies in the band, and its size is rough", "VASP supplied the band edges' small steps from the k-mesh to the true extrema, and the spin–orbit shift", "the two mixed elements' chemical potentials differ as the energies of formation of InAs and InP do, or as nearly as the contact allows", "In₂AsP is an ordered crystal, which stands for the alloy with equal parts"], "caution": "Some of these results are doubtful; see the notes after them.", "electron_barrier_eV": -0.51, "hole_barrier_eV": 1.26, "hse06_band_gap_eV": 0.75, "interface_energy_J_per_m2": -0.16, "interface_energy_with_no_reservoir_J_per_m2": 0.85, "values_are": "means over the cells", "cells_without_a_result": 0, "barrier_standard_error_eV": 0.14, "barrier_standard_error_is": "from the 0.14 eV by which such a contact's cells usually scatter", "chemical_potentials_against_the_elements_eV": {"In": -0.37, "As": -0.39, "P": -0.37, "La": -1.29, "Sn": -0.51}, "cells": [{"contact_face": "(010)", "contact_strains_percent": [2.3, 0.8], "area_angstrom2": 90.2, "formula": "As25In45La23P25Sn39", "electron_barrier_eV": -0.51, "hole_barrier_eV": 1.26, "interface_energy_J_per_m2": -0.16, "rough_electron_barriers_at_the_semiconductors_upper_and_lower_faces_from_the_field_in_its_middle_eV": [-0.64, -0.39], "k_mesh": [4, 4, 1], "largest_force_eV_per_angstrom": 0.227, "relaxation_settled": true, "thickest_mixed_layer_angstrom": 4.4, "contact_atoms": 62, "contact_atoms_over_3.6_angstrom_from_the_semiconductors": 48, "structure_from_the_learned_potential": {"lattice_angstrom": [[-8.495, 4.248, 0.0], [-4.247, -8.496, 0.0], [-1.838, 2.11, 48.621]], "species": ["Sn", "Sn", "Sn", "Sn", "Sn", "Sn", "Sn", "Sn", "P", "La", "La", "Sn", "La", "La", "Sn", "P", "P", "P", "In", "P", "In", "La", "In", "In", "In", "La", "As", "As", "As", "As", "As", "In", "In", "In", "In", "In", "P", "P", "P", "P", "P", "In", "In", "In", "In", "In", "As", "As", "As", "As", "As", "In", "In", "In", "In", "In", "P", "P", "P", "P", "P", "In", "In", "In", "In", "In", "As", "As", "As", "As", "As", "In", "In", "In", "In", "In", "P", "P", "P", "P", "P", "In", "In", "In", "In", "In", "As", "As", "As", "As", "As", "In", "In", "In", "In", "In", "P", "P", "P", "P", "P", "In", "In", "In", "In", "In", "As", "As", "As", "As", "As", "La", "La", "La", "La", "La", "Sn", "Sn", "Sn", "Sn", "Sn", "Sn", "Sn", "Sn", "Sn", "La", "La", "La", "La", "Sn", "Sn", "Sn", "Sn", "Sn", "Sn", "Sn", "Sn", "Sn", "Sn", "Sn", "Sn", "La", "La", "La", "La", "Sn", "Sn", "Sn", "Sn", "Sn", "Sn", "Sn", "Sn", "La", "La", "La", "La"], "cartesian_positions_angstrom": [[-6.716, -4.498, -18.444], [-7.828, -0.922, -18.494], [-3.661, -3.117, -18.333], [-4.5, 0.062, -18.257], [-10.99, -2.202, -18.282], [-5.663, -7.443, -18.13], [-8.692, 2.22, -18.151], [-9.884, -5.389, -18.138], [-5.341, -2.272, -16.35], [-8.491, -3.043, -16.199], [-4.664, -5.182, -15.895], [-10.01, -0.07, -16.235], [-2.499, -1.168, -15.725], [-6.625, 0.702, -15.704], [-11.718, -4.198, -15.857], [-4.16, 0.644, -14.181], [-7.712, -1.367, -13.756], [-8.56, 2.465, -13.816], [-7.134, -3.998, -13.395], [-4.651, -6.216, -13.214], [-5.133, -1.345, -12.935], [-10.359, -2.234, -12.741], [-8.308, 0.576, -12.109], [-4.293, -3.943, -11.944], [-0.267, -0.026, -11.962], [-4.143, 1.972, -11.718], [-10.592, -4.333, -10.652], [-10.505, -0.007, -10.593], [-6.226, 0.052, -10.574], [-6.523, -4.25, -10.519], [-2.38, -0.067, -10.478], [-6.395, 2.128, -8.894], [-10.602, -2.22, -8.967], [-6.32, -6.433, -8.92], [-6.398, -2.102, -8.969], [-2.13, -2.127, -8.909], [-8.495, -6.372, -7.501], [-8.495, -2.124, -7.501], [-4.247, -6.372, -7.501], [-4.247, -2.124, -7.501], [-8.495, 2.124, -7.501], [-8.495, -4.248, -6.048], [-8.495, 0.0, -6.048], [-4.247, -4.248, -6.048], [-4.247, 0.0, -6.048], [0.0, 0.0, -6.048], [-10.618, -4.248, -4.501], [-10.618, 0.0, -4.501], [-6.371, -4.248, -4.501], [-6.371, 0.0, -4.501], [-2.124, 0.0, -4.501], [-6.371, 2.124, -2.952], [-10.618, -2.124, -2.952], [-6.371, -6.372, -2.952], [-6.371, -2.124, -2.952], [-2.124, -2.124, -2.952], [-8.495, -6.372, -1.5], [-8.495, -2.124, -1.5], [-4.247, -6.372, -1.5], [-4.247, -2.124, -1.5], [-8.495, 2.124, -1.5], [-8.495, -4.248, -0.047], [-8.495, 0.0, -0.047], [-4.247, -4.248, -0.047], [-4.247, 0.0, -0.047], [0.0, 0.0, -0.047], [-10.618, -4.248, 1.5], [-10.618, 0.0, 1.5], [-6.371, -4.248, 1.5], [-6.371, 0.0, 1.5], [-2.124, 0.0, 1.5], [-6.371, 2.124, 3.048], [-10.618, -2.124, 3.048], [-6.371, -6.372, 3.048], [-6.371, -2.124, 3.048], [-2.124, -2.124, 3.048], [-8.495, -6.372, 4.501], [-8.495, -2.124, 4.501], [-4.247, -6.372, 4.501], [-4.247, -2.124, 4.501], [-8.495, 2.124, 4.501], [-8.495, -4.248, 5.954], [-8.495, 0.0, 5.954], [-4.247, -4.248, 5.954], [-4.247, 0.0, 5.954], [0.0, 0.0, 5.954], [-10.618, -4.248, 7.501], [-10.618, 0.0, 7.501], [-6.371, -4.248, 7.501], [-6.371, 0.0, 7.501], [-2.124, 0.0, 7.501], [-6.376, 2.125, 9.02], [-10.619, -2.123, 9.03], [-6.369, -6.372, 9.029], [-6.383, -2.124, 9.03], [-2.138, -2.122, 9.028], [-8.501, -2.133, 10.507], [-8.5, 2.098, 10.491], [-8.5, -6.364, 10.492], [-4.246, -6.388, 10.523], [-4.26, -2.126, 10.522], [-4.266, 0.027, 11.912], [-8.48, 4.202, 11.913], [-8.489, -4.249, 11.933], [-8.508, -0.017, 11.932], [-4.25, -4.256, 11.933], [-2.127, -0.007, 13.681], [-10.601, -0.003, 13.696], [-6.394, -4.256, 13.694], [-6.394, 0.034, 13.713], [-10.6, -4.294, 13.716], [-4.205, -6.447, 14.652], [-4.3, -2.062, 14.655], [-8.544, 2.098, 14.758], [-8.452, -6.36, 14.763], [-8.499, -2.131, 14.845], [-4.243, -4.252, 16.918], [-4.368, 0.128, 17.384], [-8.359, 4.111, 17.377], [-2.283, -2.056, 17.429], [-6.201, -6.445, 17.432], [-8.779, -4.39, 17.403], [-8.198, 0.129, 17.394], [-6.393, -2.361, 17.466], [-10.594, -1.903, 17.465], [-8.496, -2.113, 20.02], [-6.39, 2.12, 19.536], [-4.271, -4.263, 20.094], [-2.123, 0.014, 20.092], [-5.315, -1.048, 20.108], [-7.456, -5.308, 20.085], [-9.576, 1.066, 20.073], [-11.676, -3.196, 20.11], [-6.389, -3.218, 22.402], [-4.311, 1.141, 22.3], [-10.616, -1.03, 22.394], [-8.449, 3.093, 22.302], [-7.376, 0.046, 22.336], [-9.624, -4.3, 22.304], [-3.219, -2.132, 22.407], [-5.285, -6.367, 22.454], [-8.514, -2.133, 24.639], [-6.372, 2.134, 24.68], [-4.247, -4.222, 24.702], [-2.151, -0.015, 24.63], [-5.332, -1.05, 25.334], [-7.448, -5.311, 25.352], [-9.571, 1.068, 25.352], [-11.696, -3.174, 25.298], [-7.461, 0.004, 27.353], [-9.535, -4.26, 27.463], [-3.158, -2.133, 27.386], [-5.318, -6.382, 27.279], [-6.342, -3.235, 28.002], [-4.201, 1.045, 28.087], [-10.672, -1.1, 28.013], [-8.496, 3.252, 28.008]]}, "structure_relaxed_in_r2scan": {"lattice_angstrom": [[-8.495, 4.248, 0.0], [-4.247, -8.496, 0.0], [-1.842, 2.094, 48.858]], "species": ["Sn", "Sn", "Sn", "Sn", "Sn", "Sn", "Sn", "Sn", "P", "La", "La", "Sn", "La", "La", "Sn", "P", "P", "P", "In", "P", "In", "La", "In", "In", "In", "La", "As", "As", "As", "As", "As", "In", "In", "In", "In", "In", "P", "P", "P", "P", "P", "In", "In", "In", "In", "In", "As", "As", "As", "As", "As", "In", "In", "In", "In", "In", "P", "P", "P", "P", "P", "In", "In", "In", "In", "In", "As", "As", "As", "As", "As", "In", "In", "In", "In", "In", "P", "P", "P", "P", "P", "In", "In", "In", "In", "In", "As", "As", "As", "As", "As", "In", "In", "In", "In", "In", "P", "P", "P", "P", "P", "In", "In", "In", "In", "In", "As", "As", "As", "As", "As", "La", "La", "La", "La", "La", "Sn", "Sn", "Sn", "Sn", "Sn", "Sn", "Sn", "Sn", "Sn", "La", "La", "La", "La", "Sn", "Sn", "Sn", "Sn", "Sn", "Sn", "Sn", "Sn", "Sn", "Sn", "Sn", "Sn", "La", "La", "La", "La", "Sn", "Sn", "Sn", "Sn", "Sn", "Sn", "Sn", "Sn", "La", "La", "La", "La"], "cartesian_positions_angstrom": [[-6.773, -4.634, -18.454], [-7.91, -0.886, -18.532], [-3.662, -3.078, -18.372], [-4.434, 0.096, -18.275], [-10.978, -2.282, -18.407], [-5.664, -7.412, -18.19], [-8.676, 2.166, -18.223], [-9.867, -5.357, -18.212], [-5.326, -2.254, -16.173], [-8.38, -3.051, -16.221], [-4.693, -5.101, -15.896], [-9.988, -0.064, -16.415], [-2.392, -1.123, -15.781], [-6.522, 0.618, -15.742], [-11.661, -4.264, -15.937], [-4.042, 0.67, -14.192], [-7.615, -1.382, -13.767], [-8.499, 2.464, -13.808], [-7.136, -4.054, -13.412], [-4.528, -6.216, -13.256], [-4.955, -1.612, -13.419], [-10.248, -2.281, -12.77], [-8.235, 0.56, -12.136], [-4.258, -3.994, -11.917], [-0.236, -0.002, -11.986], [-4.225, 1.937, -11.75], [-10.587, -4.313, -10.618], [-10.455, -0.02, -10.582], [-6.197, 0.05, -10.535], [-6.525, -4.252, -10.535], [-2.373, -0.053, -10.506], [-6.407, 2.103, -8.908], [-10.604, -2.202, -8.98], [-6.317, -6.427, -8.948], [-6.4, -2.104, -8.997], [-2.122, -2.12, -8.951], [-8.495, -6.372, -7.501], [-8.495, -2.124, -7.501], [-4.247, -6.372, -7.501], [-4.247, -2.124, -7.501], [-8.495, 2.124, -7.501], [-8.495, -4.248, -6.048], [-8.495, 0.0, -6.048], [-4.247, -4.248, -6.048], [-4.247, 0.0, -6.048], [0.0, 0.0, -6.048], [-10.618, -4.248, -4.501], [-10.618, 0.0, -4.501], [-6.371, -4.248, -4.501], [-6.371, 0.0, -4.501], [-2.124, 0.0, -4.501], [-6.371, 2.124, -2.952], [-10.618, -2.124, -2.952], [-6.371, -6.372, -2.952], [-6.371, -2.124, -2.952], [-2.124, -2.124, -2.952], [-8.495, -6.372, -1.5], [-8.495, -2.124, -1.5], [-4.247, -6.372, -1.5], [-4.247, -2.124, -1.5], [-8.495, 2.124, -1.5], [-8.495, -4.248, -0.047], [-8.495, 0.0, -0.047], [-4.247, -4.248, -0.047], [-4.247, 0.0, -0.047], [0.0, 0.0, -0.047], [-10.618, -4.248, 1.5], [-10.618, 0.0, 1.5], [-6.371, -4.248, 1.5], [-6.371, 0.0, 1.5], [-2.124, 0.0, 1.5], [-6.371, 2.124, 3.048], [-10.618, -2.124, 3.048], [-6.371, -6.372, 3.048], [-6.371, -2.124, 3.048], [-2.124, -2.124, 3.048], [-8.495, -6.372, 4.501], [-8.495, -2.124, 4.501], [-4.247, -6.372, 4.501], [-4.247, -2.124, 4.501], [-8.495, 2.124, 4.501], [-8.495, -4.248, 5.954], [-8.495, 0.0, 5.954], [-4.247, -4.248, 5.954], [-4.247, 0.0, 5.954], [0.0, 0.0, 5.954], [-10.618, -4.248, 7.501], [-10.618, 0.0, 7.501], [-6.371, -4.248, 7.501], [-6.371, 0.0, 7.501], [-2.124, 0.0, 7.501], [-6.372, 2.124, 9.04], [-10.619, -2.123, 9.05], [-6.363, -6.373, 9.05], [-6.373, -2.124, 9.049], [-2.134, -2.123, 9.05], [-8.496, -2.124, 10.5], [-8.495, 2.103, 10.487], [-8.497, -6.352, 10.488], [-4.241, -6.38, 10.519], [-4.257, -2.116, 10.518], [-4.277, 0.04, 11.933], [-8.468, 4.207, 11.932], [-8.48, -4.238, 11.952], [-8.51, -0.01, 11.953], [-4.248, -4.248, 11.957], [-2.125, 0.0, 13.666], [-10.599, -0.002, 13.69], [-6.393, -4.247, 13.689], [-6.404, 0.037, 13.711], [-10.589, -4.287, 13.708], [-4.194, -6.45, 14.691], [-4.302, -2.046, 14.696], [-8.55, 2.093, 14.823], [-8.442, -6.345, 14.821], [-8.494, -2.124, 14.904], [-4.251, -4.25, 16.936], [-4.406, 0.118, 17.422], [-8.336, 4.128, 17.418], [-2.285, -2.066, 17.454], [-6.211, -6.441, 17.45], [-8.855, -4.398, 17.439], [-8.142, 0.146, 17.433], [-6.396, -2.386, 17.486], [-10.593, -1.861, 17.488], [-8.491, -2.122, 20.045], [-6.372, 2.118, 19.598], [-4.246, -4.264, 20.095], [-2.124, 0.009, 20.096], [-5.313, -1.067, 20.135], [-7.419, -5.292, 20.098], [-9.577, 1.051, 20.104], [-11.678, -3.193, 20.132], [-6.376, -3.201, 22.418], [-4.294, 1.134, 22.312], [-10.621, -1.062, 22.423], [-8.462, 3.122, 22.326], [-7.411, 0.039, 22.354], [-9.605, -4.293, 22.333], [-3.196, -2.143, 22.423], [-5.321, -6.363, 22.457], [-8.502, -2.137, 24.702], [-6.382, 2.115, 24.716], [-4.248, -4.228, 24.784], [-2.152, -0.017, 24.712], [-5.316, -1.047, 25.408], [-7.43, -5.337, 25.406], [-9.567, 1.08, 25.422], [-11.717, -3.181, 25.379], [-7.406, -0.007, 27.404], [-9.558, -4.242, 27.412], [-3.191, -2.132, 27.495], [-5.28, -6.395, 27.45], [-6.382, -3.225, 28.113], [-4.219, 1.072, 28.202], [-10.588, -1.112, 28.103], [-8.459, 3.204, 28.15]]}}], "notes_on_the_results": {"notes": ["in cell 1 the two interfaces together are rich in the semiconductor's anions, as the search could choose among a face's endings and add atoms; a real contact with fewer to draw on could have another barrier", "at electron barriers under 0.10 eV the Fermi level is inside r²SCAN's own conduction band, whose electrons may hold the barrier up", "in its cell the two crystals have mixed, so the interface isn't abrupt: the barrier there is that of the mixed layer found, and not of the contact's own crystal and face, and the interface energy includes the heat of that reaction, as far as this thin cell and short search let it go", "the search could add or remove atoms at the chemical potentials given, as if from a reservoir, and the interface energy includes what that gained; had the two crystals been their only source, with pure elements left over or the alloy's proportions shifted, the same cells would give 0.85 J/m², or less if those elements reacted in turn", "along (001) this ordered alloy is a stack of pure planes, and the search tried only three of each face's four endings, so which parent compound's layer meets the contact, and a surplus of up to a plane, may come from that limit or from only a slight preference"]}, "run_times": ["structure search with the learned potential PET-MAD (157 atoms): 916 s on 16 vCPUs (AMD EPYC).", "r²SCAN relaxation in our DFT code (157 atoms): 495 s on 16 vCPUs (AMD EPYC).", "r²SCAN single point in our DFT code (157 atoms): 878 s on 60 vCPUs (AMD EPYC)."]}